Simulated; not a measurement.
{"formula": "Al4VO7", "space_group": "Cmcm", "property": "magnetic ordering temperature, exchange couplings and magnons", "method": {"name": "r²SCAN+U (U = 1 eV on V) fit to collinear orders' energies, with a classical Monte Carlo", "program": "The DFT code and UppASD 6.0.2", "known_error": "On oxides and fluorides with a U it was mostly too low, and came within a quarter of the measured ordering temperature for 7 of 9 in our first test but only 1 of 11 in a second, where it gave 0.1 to 2 times the measured one, and it was far too high for a ferromagnetic iodide."}, "notes": ["The couplings are from the energies of collinear orders, with the relaxed crystal held. 15 runs were made, in cells of up to 48 atoms. The k-meshes have 16 to 36 points.", "The Curie–Weiss temperature is much rougher than an ordering temperature, and can have the wrong sign where couplings compete.", "A coupling's neighbours are the number of such pairs that an atom of its first site has, on average.", "With the same couplings, quantum spins S would have mean-field and Curie–Weiss temperatures (S + 1)/S times as large as these classical ones.", "With a U the couplings and magnons may still be too strong. Classical spins order too low, which can hide that in the temperature.", "The remaining notes are on the crystal's structure and ground state.", "In our tests on oxides, the gap in r²SCAN with a U missed measured ones by 0.5 eV on average, and was about as often too wide as too narrow.", "r²SCAN+U can choose the wrong magnetic order, or give one to a crystal that really has none."], "caution": "Some of these results are doubtful; see the notes after them.", "values": {"neel_temperature_K": 1.3, "mean_field_temperature_K": 4.0, "curie_weiss_temperature_K": -6.5, "model_keeps_the_order": true, "magnon_bandwidth_meV": 0.67, "fastest_magnon_speed_km_per_s": 0.36, "mean_spins_with_what_they_induce_μB": {"V": 3.0}, "chief_couplings": [{"pair": "V–V", "distance_Å": 4.44, "neighbours": 2, "spins": "opposed", "J_meV": -0.1}, {"pair": "V–V", "distance_Å": 4.91, "neighbours": 2, "spins": "opposed", "J_meV": -0.57}, {"pair": "V–V", "distance_Å": 5.99, "neighbours": 2, "spins": "parallel", "J_meV": -0.17}, {"pair": "V–V", "distance_Å": 7.34, "neighbours": 4, "spins": "parallel", "J_meV": 0.01}]}, "structure": {"cell": {"a": 12.802, "b": 7.168, "c": 5.991}, "sites": [["Al", "8e", 0.1948, 0, 0], ["Al", "8g", 0.1126, 0.3424, 0.25], ["V", "4c", 0, 0.771, 0.25], ["O", "4c", 0, 0.4787, 0.25], ["O", "8g", 0.2294, 0.4812, 0.25], ["O", "16h", 0.1168, 0.199, 0.0134]], "relaxed_in": "r²SCAN+U (U = 1 eV on V)", "starting_structure": "a calculated one from the Alexandria database"}, "ground_state": {"method": "r²SCAN+U", "program": "dft", "energy_above_hull_meV_per_atom": 103, "magnetic_order": "antiferromagnetic"}, "notes_on_the_results": {"notes": ["They are fitted to E = −Σ J e·e over pairs of unit vectors, so a positive J favours parallel spins. There are 6 couplings, out to 7.3 Å, which take in those of longer bonds. Of the couplings, 2 are too small to tell from none, and taken as none. The fit misses the energies by 0.01 meV per spin, where those energies span 1.4 meV per spin.", "All of one atom's couplings add up to: V +1.04 meV. In such a sum each counts as positive where it favours this order. In the model, parallel spins lie 1.4 meV per spin above this order, with the structure held.", "This order isn't quite stable in the model, but cooling it in UppASD finds nothing that is lower by a thousandth of its energy.", "In one direction its order has next to no stiffness, since its layers or chains are hardly coupled or since couplings cancel, and a lone layer or chain of such spins never quite orders. So the Monte Carlo's figure is only an estimate: the temperature at which the order spreads across the finite sample that was simulated, or across one of its layers. Whether and where the real crystal orders would depend on its anisotropy and on quantum fluctuations, which are left out.", "The magnons are from linear spin-wave theory without anisotropy. The long waves' speed in the slowest direction couldn't be settled.", "The remaining notes are on the crystal's structure and ground state.", "The lowest calculated mixture of competing phases rests on the fitted energy of V, with which that metal's compounds are usually off by 0.1 eV for each of its atoms, and seldom by over 0.3. Alloys and other metal-rich compounds of V are left out in r²SCAN+U, and one of them might lower the mixture."]}, "run_times": {"this_property": ["r²SCAN+U single point, 2 runs (24 atoms, 36 k-points, spin-polarised): 17 to 25 s each on 4 vCPUs (AMD EPYC).", "r²SCAN+U single point, 13 runs (48 atoms, spin-polarised): from 7 s (18 k-points) to 18 s (16 k-points) on 16 vCPUs (AMD EPYC), summing to 2.4 min.", "UppASD, classical Heisenberg Monte Carlo temperature scan with the model's ground state and spin waves (2 spins and 10 couplings per cell, supercells of some thousands of spins): 19 s on 16 vCPUs (Intel Xeon).", "Together these used 47 vCPU-minutes."]}}